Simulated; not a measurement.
{"formula": "La2YSn", "space_group": "P4/mmm", "property": "relaxed structure and formation energy", "method": {"name": "r²SCAN", "program": "dft", "known_error": "On alloys and other crystals with few anions or none in our tests, it missed measured formation enthalpies by 0.05 eV per atom and volumes by 1.5% on average. Its competing phases and elements may have used any of our builds. Put on one zero, their energies agreed within 0.13 meV per atom in nine of ten, but about one magnetic run in fifty ended in another state."}, "notes": ["The values with spin–orbit coupling rest on a further run, with no atom moved. All the others leave it out.", "The hull is built from a list of measured and predicted phases of these elements, in the same method. Most of those were relaxed by a learned potential and then loosely by DFT, which in a few left the potential's cell as it was.", "In our tests the cohesive energies of 22 transition metals missed by 0.4 eV per atom on average, and a compound carries its elements' errors in proportion.", "The states at the Fermi level are averaged over about 0.1 eV.", "The formation energy is relative to double hcp La, hcp Y (ferromagnetic in r²SCAN, unlike the real metal; the moments lower that metal by about 40 meV per Y atom) and grey Sn.", "Our list of phases has no other structure of this formula, so none was compared.", "r²SCAN puts grey tin, the reference for Sn, about 0.1 eV per atom too far below white tin, the metal (against the real difference in Mehl et al., arXiv:2010.07168). So a metal's formation energy can be about 0.1 eV too high for each Sn atom, as our fit to measured intermetallics also finds, with a wide scatter. That changes its energy above the hull only where elemental Sn is a competing phase."], "values": {"formation_energy_eV_per_atom": -0.51, "energy_above_hull_meV_per_atom": 68, "cohesive_energy_eV_per_atom": 4.32, "band_gap_eV": 0.0, "states_at_fermi_level_per_eV_per_atom": 1.03, "unenhanced_sommerfeld_coefficient_mJ_per_K2_per_mol_of_atoms": 2.43, "density_g_per_cm3": 6.57, "volume_Å3_per_atom": 30.68, "magnetic_order": "none", "formation_energy_with_spin_orbit_eV_per_atom": -0.51, "band_gap_with_spin_orbit_eV": 0.0, "states_at_fermi_level_with_spin_orbit_per_eV_per_atom": 1.03, "dimensions_of_bonding": 3, "is_polar": false, "nearest_neighbours_Å": {"La–La": 3.43, "Y–Sn": 3.43}, "neighbours": {"La": "4 La at 3.43 Å, 4 Y at 3.56 Å and 4 Sn at 3.56 Å [cuboctahedron]", "Y": "4 Sn at 3.43 Å and 8 La at 3.56 Å", "Sn": "4 Y at 3.43 Å and 8 La at 3.56 Å [cuboctahedron]"}, "lowest_mixture_of_other_formulas": [{"formula": "LaYSn", "space_group": "I4/mmm", "share_of_atoms": 0.75, "formation_energy_eV_per_atom": -0.771, "structure_is_from": "Alexandria"}, {"formula": "La", "share_of_atoms": 0.25}], "energy_above_that_mixture_meV_per_atom": 68}, "structure": {"cell": {"a": 4.856, "c": 5.203}, "sites": [["La", "2e", 0, 0.5, 0.5], ["Y", "1a", 0, 0, 0], ["Sn", "1c", 0.5, 0.5, 0]], "relaxed_in": "r²SCAN", "before_relaxation": {"source": "a calculated one from the Alexandria database", "space_group": "P4/mmm", "cell": {"a": 4.888, "c": 5.128}, "sites": [["La", "2e", 0, 0.5, 0.5], ["Y", "1a", 0, 0, 0], ["Sn", "1c", 0.5, 0.5, 0]]}}, "notes_on_the_results": {"notes": ["DFT reaches this structure both by itself and after a learned potential has taken the relaxation's first steps. No distortion of lower symmetry was looked for, except any that an order of spins or orbitals brings, so the crystal may be unstable against one.", "No lower state came from starting with parallel or opposed spins. The relaxation ended with a net 0.12 μB in its cell of 4 atoms, which counts as only a trace, so the final run had no spin."]}, "run_times": {"relaxation_and_ground_state": ["The learned potential PET-MAD, first guess at the structure, which DFT may not use (4 atoms): 17 s on 4 vCPUs (AMD EPYC).", "r²SCAN single point, 18 runs: from 6 s (4 atoms, 256 k-points, light settings) to 34 s (8 atoms, 128 k-points, spin-polarised, light settings) on 4 vCPUs (AMD EPYC), summing to 4.5 min.", "r²SCAN single point, 2 runs (8 atoms, 968 k-points, spin-polarised): 34 to 46 s each on 16 vCPUs (AMD EPYC).", "r²SCAN relaxation, 4 runs (4 atoms, spin-polarised): from 15 s (128 k-points, 3 steps) to 48 s (320 k-points, 6 steps) on 4 vCPUs (AMD EPYC), summing to 2.0 min.", "r²SCAN relaxation, 2 runs (4 atoms): 14 s (1,936 k-points, 4 steps) and 17 s (1,764 k-points, 5 steps) on 16 vCPUs (AMD EPYC).", "r²SCAN single point with band energies (4 atoms, 360 k-points, bands at 186 k-points): 12 s on 4 vCPUs (AMD EPYC).", "r²SCAN single point with density of states (4 atoms, 1,296 k-points): 20 s on 4 vCPUs (AMD EPYC).", "r²SCAN+SOC single point with density of states (4 atoms, 1,296 k-points): 22 s on 16 vCPUs (AMD EPYC).", "Together these used 65 vCPU-minutes."]}}